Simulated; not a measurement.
{"formula": "Ti5Si3", "space_group": "P6_3/mcm", "property": "the elastic constants, and the bulk, shear and Young's moduli", "method": {"name": "small strains, starting from the crystal as relaxed in optB88-vdW", "program": "VASP 6.6.1", "run_in": "optB88-vdW", "as_run": ["VASP strained the relaxed crystal, in optB88-vdW."], "in_general": "The cell is strained slightly along each independent direction, its atoms are relaxed, and the elastic constants are read from the stresses, in the ground state's own method and magnetic order. The moduli are Hill's means for a dense polycrystal at 0 K. They say how a perfect crystal gives at first, and nothing of when it yields or breaks. Our DFT code, VASP or ABINIT gives the forces and stresses, and our own scripts fit the constants to them. Outside our DFT code they also relax the atoms, and they correct VASP's stress for its cutoff."}, "notes": ["VASP strained the relaxed crystal, in optB88-vdW."], "structure": {"cell": {"a": 7.467, "c": 5.125}, "sites": [["Ti", "4d", "1/3", "2/3", 0], ["Ti", "6g", 0.25, 0, 0.25], ["Si", "6g", 0.6093, 0, 0.25]], "relaxed_in": "optB88-vdW", "starting_structure": "a measured one from the Crystallography Open Database"}, "values": {"bulk_modulus_in_GPa": 139, "shear_modulus_in_GPa": 90, "Young's_modulus_in_GPa": 221}, "notes_on_the_results": {"notes": ["Elastic constants in GPa (atoms relaxed under strains of about 2%, x along a and y in the plane of a and b): C₁₁ = 274, C₁₂ = 112, C₁₃ = 55.3, C₃₃ = 263, C₄₄ = 87.5.", "A polycrystal, by Hill's mean: bulk modulus 139 GPa, shear modulus 89.5 GPa, Young's modulus 221 GPa, Poisson's ratio 0.23."]}, "run_times": {"this_calculation": ["The learned potential PET-OMat, finite-difference Hessian to precondition DFT's relaxation, 4 runs (16 atoms): 8 to 9 s each on 4 vCPUs (AMD EPYC), summing to 35 s.", "VASP, optB88-vdW relaxation in a fixed cell for the elastic constants, 4 runs (16 atoms, 704 k-points): from 8.6 min (3 steps) to 37 min (5 steps) on 32 vCPUs, summing to 82 min.", "Together these used 44 vCPU-hours."]}}